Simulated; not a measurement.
{"material": "PtSe₂ on ZrS₂, antiparallel", "series": ["One layer on ZrS₂, antiparallel, on a common lattice: the upper layer changes", "PtSe₂ on one layer, antiparallel, on a common lattice: the lower layer changes"], "method": "Plane-wave PAW DFT in VASP, with static nuclei and a dipole correction, for a free-standing stack. It's relaxed in r²SCAN+rVV10 at 400 eV and 12×12 k-points, and again in each of rev-vdW-DF2, optB86b-vdW and LDA, on that method's own lattice. The layers are strained to one lattice, at which their tensions cancel, so there is no moiré. HSE06-D3(BJ) gives single points on the r²SCAN+rVV10 structures, at 350 eV and 9×9 k-points. Levels are generalised Kohn–Sham ones, on the mesh and the lines of symmetry, or for HSE06 on its mesh and at the main method's edges and valleys. Spin–orbit coupling is left out unless it's named, and starts with spin were tried in r²SCAN+rVV10. Each layer's type of structure is assumed, and it may never have been made in that form. The whole upper layer is shifted along the cell's long diagonal, and at each shift only its mean place in the plane is held. Each stacking keeps its symmetry, which in the hollows is threefold. Barriers and stresses are read from a Fourier series through those energies and slopes. Real bilayers switch by moving their walls, so the barrier gives no coercive field. The FFT grids are set by hand, so that compared runs share them, and VASP warns wherever one is under its accurate size.", "definitions": "In the eclipsed stacking the facing anions lie over each other, and the hollow ones are a third and two thirds of the cell's long diagonal from it. A stacking's letters are its planes' sites from the bottom, with capitals for the anions and a space between layers. Two layers are parallel if the sites run the same way from the first plane of each to its second. The binding energy is against the layers alone on the same lattice, per area of one interface, and a spacing is between the facing planes of atoms. The potential's step is the electrostatic potential in the vacuum above less that below, and so is positive where the dipole points up. An electron's vacuum level is that much higher below than above. The polarisation is the dipole per area, which is ε₀ times the step. The moved electrons are those that cross the middle of a gap as the layers are put together.", "known_errors": ["Against measurements, r²SCAN+rVV10's mean absolute error, as a share of their mean, is 16% for the steps of BN's and four dichalcogenides' parallel stacks of 2 to 6 layers (chiefly Wang et al., arXiv:2108.07659, and Cao et al., arXiv:2407.20303; 14 values, mostly too low; 18% in changes between like cases, with 13 of 16 the right way; mark met); 2.8% for a BN bilayer's steps up to 1.7 GPa (arXiv:2609.30491; 5 values, mostly too high; 13% in changes between like cases, with 10 of 10 the right way; mark met); 6% for the splittings at K between the layers of WSe₂ (2 values; 36% in changes between like cases, with 1 of 1 the right way; mark met); 7% for bilayers' shear modes (10 values, mostly too low; 29% in changes between like cases, with 4 of 4 the right way; mark met); 6% for their breathing modes (7 values, mostly too low; 48% in changes between like cases, with 5 of 5 the right way; mark met); 51% for a shear wall's width in WS₂ (Weston et al., arXiv:1911.12664, who don't define it; 1 value, too high; mark missed); 0.3% for hexagonal layers' lattice constants, against their bulk crystals' (11 values, mostly too high; 2.2% in changes between like cases, with 53 of 53 the right way; mark met); 1.6% for the distances between layers' middles, against their bulk crystals' (13 values, mostly too high; 3.4% in changes between like cases, with 67 of 67 the right way; mark met). The marks are our own, and were set beforehand.", "Barriers and binding energies weren't checked against measurements. In an early sample of these bilayers, the bridge's energy differs from the RPA's by 6% (40 cases, and 30% at worst) in r²SCAN+rVV10, and by 77% (40 cases, mostly above, and 124% at worst) in HSE06-D3(BJ). Neither the RPA nor HSE06-D3(BJ) has its own spacings, on which that energy depends steeply.", "The LDA has no long-range dispersion. Its binding energies in an early sample of bilayers differ from r²SCAN+rVV10's by 34% (144 cases, mostly below, and 50% at worst).", "In an early sample, Quantum ESPRESSO differs from VASP by 7% (47 cases, mostly below, and at worst −9.9 against +1.9 mV) in the step, and 11% (56 cases, mostly below, and 18% at worst) in the bridge's energy. Each such percentage is the sum of the differences' sizes over the sum of the values'. A later case can differ by more than the sample's worst.", "A Janus layer's own step differs between the codes through Quantum ESPRESSO's potentials, which were made for PBE. In one MoSSe layer its step is 11% under VASP's with PseudoDojo's and 5% over with SG15's, while harder potentials move VASP's by under 2%.", "Band edges and gaps weren't checked against measurements. These methods' gaps, HSE06's included, are usually under a free layer's quasiparticle gap."], "doubts": ["Some of these results are doubtful; see the notes after them."], "layers_from_the_bottom": [{"layer": "ZrS₂", "structure": "octahedral (T)", "r²SCAN+rVV10": {"own_lattice_constant_A": 3.677, "strain_percent": 0.15, "size_of_its_own_step_V": 0.0}}, {"layer": "PtSe₂", "structure": "octahedral (T)", "r²SCAN+rVV10": {"own_lattice_constant_A": 3.687, "strain_percent": -0.14, "size_of_its_own_step_V": 0.0}}], "symmetry": "The two hollow stackings aren't related by symmetry, so they can differ in energy, and their dipoles needn't be opposite.", "lattice_constant_A": {"r²SCAN+rVV10": 3.682, "rev-vdW-DF2": 3.686, "optB86b-vdW": 3.682, "LDA": 3.643}, "binding_energy_in_the_lower_hollow_meV_per_A2": {"r²SCAN+rVV10": 17.85, "LDA": 12.86}, "stackings": {"first hollow": {"sites": "AbC AcB", "spacing_A": {"r²SCAN+rVV10": 3.071, "rev-vdW-DF2": 2.986, "optB86b-vdW": 2.99, "LDA": 2.847}, "potential's_step_mV": {"r²SCAN+rVV10": 14.3, "rev-vdW-DF2": 25.7, "optB86b-vdW": 33.2, "LDA": 37.6, "HSE06-D3(BJ)": -16.4}, "upward_force_left_on_the_upper_layer_eV_per_A_per_cell": {"HSE06-D3(BJ)": -0.127}, "electrons_moved_up_1e12_per_cm2": {"r²SCAN+rVV10": [-0.9]}, "shear_mode_of_rigid_layers_per_cm": {"r²SCAN+rVV10": 16.7, "rev-vdW-DF2": 16.6, "optB86b-vdW": 16.6, "LDA": 17.4}, "breathing_mode_of_rigid_layers_per_cm": {"r²SCAN+rVV10": 33.4, "rev-vdW-DF2": 34.4, "optB86b-vdW": 34.2, "LDA": 37.5}, "gap_eV": {"r²SCAN+rVV10": 0.674, "LDA": 0.293, "HSE06": 0.97}, "valence_and_conduction_edges_against_the_vacuum_above_eV": {"r²SCAN+rVV10": [-5.951, -5.277], "LDA": [-5.781, -5.488], "HSE06": [-6.083, -5.113]}, "their_places": {"r²SCAN+rVV10": ["0.14 of the way from Γ to K, with 2% and 98% on the layers from the bottom", "M, with 99% and 1% on the layers from the bottom"], "rev-vdW-DF2 with spin–orbit coupling": ["Γ, with 0% and 100% on the layers from the bottom", "M, with 99% and 1% on the layers from the bottom"], "HSE06": ["Γ, with 0% and 100% on the layers from the bottom", "M, with 99% and 1% on the layers from the bottom"]}}, "second hollow": {"sites": "AbC BaC", "energy_over_the_first_hollow_meV_per_cell": {"r²SCAN+rVV10": 15.74, "optB86b-vdW": 16.02, "LDA": 22.78, "HSE06-D3(BJ)": 18.28}, "spacing_A": {"r²SCAN+rVV10": 3.129, "rev-vdW-DF2": 3.029, "optB86b-vdW": 3.035, "LDA": 2.888}, "potential's_step_mV": {"r²SCAN+rVV10": -79.7, "rev-vdW-DF2": -84.3, "optB86b-vdW": -74.8, "LDA": -101.7, "HSE06-D3(BJ)": -101.0}, "upward_force_left_on_the_upper_layer_eV_per_A_per_cell": {"HSE06-D3(BJ)": -0.128}, "electrons_moved_up_1e12_per_cm2": {"r²SCAN+rVV10": [1.74]}, "shear_mode_of_rigid_layers_per_cm": {"r²SCAN+rVV10": 13.3, "rev-vdW-DF2": 13.2, "optB86b-vdW": 13.3, "LDA": 13.0}, "breathing_mode_of_rigid_layers_per_cm": {"r²SCAN+rVV10": 30.2, "rev-vdW-DF2": 30.7, "optB86b-vdW": 30.7, "LDA": 31.4}, "gap_eV": {"r²SCAN+rVV10": 0.585, "LDA": 0.186, "HSE06": 0.889}, "valence_and_conduction_edges_against_the_vacuum_above_eV": {"r²SCAN+rVV10": [-5.956, -5.371], "LDA": [-5.811, -5.625], "HSE06": [-6.087, -5.198]}, "their_places": {"r²SCAN+rVV10": ["0.10 of the way from Γ to K, with 0% and 100% on the layers from the bottom", "M, with 99% and 1% on the layers from the bottom"], "rev-vdW-DF2 with spin–orbit coupling": ["Γ, with 0% and 100% on the layers from the bottom", "M, with 99% and 1% on the layers from the bottom"], "HSE06": ["Γ, with 0% and 100% on the layers from the bottom", "M, with 99% and 1% on the layers from the bottom"]}}, "bridge": {"sites": "midway between the hollows", "energy_over_the_first_hollow_meV_per_cell": {"r²SCAN+rVV10": 21.46, "LDA": 24.4, "HSE06-D3(BJ)": 32.42}, "spacing_A": {"r²SCAN+rVV10": 3.192, "LDA": 2.964}, "potential's_step_mV": {"r²SCAN+rVV10": 12.6, "LDA": 46.9, "HSE06-D3(BJ)": -21.6}, "upward_force_left_on_the_upper_layer_eV_per_A_per_cell": {"HSE06-D3(BJ)": -0.122}}, "eclipsed": {"sites": "AbC CbA", "energy_over_the_first_hollow_meV_per_cell": {"r²SCAN+rVV10": 77.47, "optB86b-vdW": 77.16, "LDA": 70.49, "HSE06-D3(BJ)": 128.71}, "spacing_A": {"r²SCAN+rVV10": 3.656, "rev-vdW-DF2": 3.548, "optB86b-vdW": 3.548, "LDA": 3.436}, "potential's_step_mV": {"r²SCAN+rVV10": 176.8, "rev-vdW-DF2": 243.8, "optB86b-vdW": 245.3, "LDA": 330.7, "HSE06-D3(BJ)": 122.9}, "upward_force_left_on_the_upper_layer_eV_per_A_per_cell": {"HSE06-D3(BJ)": -0.103}}}, "sliding_between_the_hollows": {"change_in_the_step_from_the_first_to_the_second_mV": {"r²SCAN+rVV10": -94.0, "rev-vdW-DF2": -110.0, "optB86b-vdW": -108.0, "LDA": -139.4, "HSE06-D3(BJ)": -84.6}, "half_the_change_in_polarisation_pC_per_m": {"r²SCAN+rVV10": 0.416, "rev-vdW-DF2": 0.487, "optB86b-vdW": 0.478, "LDA": 0.617, "HSE06-D3(BJ)": 0.374}, "methods_agree_on_that_change's_sign": "yes", "methods_agree_on_the_lower_hollow": "yes", "barrier_from_the_lower_hollow_meV_per_cell": {"r²SCAN+rVV10": 22.63, "LDA": 27.3}, "barrier_from_the_lower_hollow_meV_per_A2": {"r²SCAN+rVV10": 1.928, "LDA": 2.375}, "barrier_from_the_higher_hollow_meV_per_cell": {"r²SCAN+rVV10": 6.9, "LDA": 4.51}, "largest_shear_stress_out_of_the_lower_hollow_MPa": {"r²SCAN+rVV10": 384.0, "optB86b-vdW": 383.0, "LDA": 437.0}}, "r²SCAN+rVV10_along_the_long_diagonal": {"shift_from_the_eclipsed_stacking_A": [0.0, 1.063, 2.126, 2.657, 3.189, 3.72, 4.252, 5.315], "energy_meV_per_cell": [77.47, 48.76, 0.0, 10.29, 21.46, 20.84, 15.74, 51.99], "spacing_A": [3.656, 3.402, 3.071, 3.133, 3.192, 3.175, 3.129, 3.423], "potential's_step_mV": [176.8, 124.4, 14.3, 26.2, 12.6, -37.8, -79.7, 100.6]}, "r²SCAN+rVV10_structure_in_the_first_hollow": {"cell_A": [[3.1888, -1.841, 0.0], [3.1888, 1.841, 0.0], [0.0, 0.0, 23.0]], "fractional_positions": {"S": "0.0000 0.0000 0.3128; 0.6667 0.6667 0.4381", "Zr": "0.3333 0.3333 0.3753", "Se": "0.0000 0.0000 0.5716; 0.3333 0.3333 0.6872", "Pt": "0.6667 0.6667 0.6294"}}, "notes_on_the_results": {"doubts": ["In rev-vdW-DF2 with spin–orbit coupling the gap in the second hollow is under 0.15 eV, or closed (bands that overlap can show as a negative gap, or as a small positive one). So small a gap is rough, since the k-mesh and the smearing can move it by a few hundredths of an eV or more."]}, "run_times": ["r²SCAN+rVV10 relaxation in VASP, 15 runs (3 to 6 atoms): 41 to 559 s each on 8 vCPUs (AMD EPYC, Intel Xeon).", "r²SCAN+rVV10 relaxation in VASP, 6 runs (6 atoms): 382 to 581 s each on 16 vCPUs (AMD EPYC, Intel Xeon).", "r²SCAN+rVV10 single point and bands in VASP, 2 runs (6 atoms): 213 to 220 s each on 16 vCPUs (AMD EPYC).", "r²SCAN+rVV10 single points in VASP, 2 runs (6 atoms): 558 to 649 s each on 8 vCPUs (AMD EPYC, Intel Xeon).", "rev-vdW-DF2 relaxation in VASP, 18 runs (3 to 6 atoms): 27 to 738 s each on 8 vCPUs (AMD EPYC, Intel Xeon).", "rev-vdW-DF2 single point and bands in VASP, 2 runs (6 atoms): 110 to 130 s each on 8 vCPUs (AMD EPYC, Intel Xeon).", "rev-vdW-DF2 single point and bands with spin–orbit coupling in VASP, 2 runs (6 atoms): 275 to 359 s each on 16 vCPUs (AMD EPYC, Intel Xeon).", "rev-vdW-DF2 single points in VASP, 2 runs (6 atoms): 177 to 303 s each on 8 vCPUs (AMD EPYC, Intel Xeon).", "optB86b-vdW relaxation in VASP, 18 runs (3 to 6 atoms): 21 to 540 s each on 8 vCPUs (AMD EPYC, Intel Xeon).", "optB86b-vdW single point and bands in VASP, 2 runs (6 atoms): 107 to 135 s each on 8 vCPUs (AMD EPYC, Intel Xeon).", "optB86b-vdW single points in VASP, 2 runs (6 atoms): 304 to 345 s each on 8 vCPUs (AMD EPYC, Intel Xeon).", "LDA relaxation in VASP, 18 runs (3 to 6 atoms): 13 to 905 s each on 8 vCPUs (AMD EPYC, Intel Xeon).", "LDA single point and bands in VASP, 2 runs (6 atoms): 138 to 140 s each on 8 vCPUs (AMD EPYC).", "LDA single points in VASP, 2 runs (6 atoms): 131 to 172 s each on 8 vCPUs (AMD EPYC, Intel Xeon).", "HSE06-D3(BJ) single point in VASP, 4 runs (6 atoms): 1,173 to 2,392 s each on 32 vCPUs (AMD EPYC, Intel Xeon).", "r²SCAN+rVV10 single points with spin in VASP, 2 runs (6 atoms): 467 to 624 s each on 8 vCPUs (AMD EPYC, Intel Xeon).", "r²SCAN+rVV10 single points of the layers, together and alone, in VASP, 2 runs (6 atoms): 167 to 197 s each on 8 vCPUs (AMD EPYC)."]}